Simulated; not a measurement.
{"series": "Ions by the loss of X from Ge(OtBu)X3, in the gas", "what_changes": "the ligand X", "about": "These values are gathered from the members' own records, and the series may have further members that aren't given here. A pair of members is compared in the methods that have both. The methods disagree on it if two put it in opposite orders, each by more than any stated margin, and it's otherwise too close to tell if one is within that margin. Signs are counted likewise. A percentage is null where the mean size is within the margin. Agreement between methods doesn't show that they're right.", "quantities": [{"quantity": "the threshold at 0 K of dissociative attachment, with the electron on what is lost, in eV", "methods_and_checks": ["A threshold is the least energy that an electron has to bring for the parts at rest, with no barrier or resonance calculated, and a negative one means that the step gives out energy. Single points in PySCF, in a triple-zeta basis with diffuse functions (quadruple zeta for CCSD(T)), on ωB97X-D3(BJ) structures, with a shared spin–orbit shift and, unless the value is vertical, zero-point energy. A member may never have been made. Each ion has the lowest form that any start reached. Other isomers weren't searched for, and may lie lower. Thresholds of attachment aren't checked against measurements."], "members": [{"member": "e⁻ + GeH3(OtBu) → GeH2(OtBu) + H⁻ (X = H)", "ωB97M-V": 2.7, "PBE0-D3(BJ)": 2.76, "r²SCAN-D4": 2.67, "B2GP-PLYP-D3(BJ)": 2.92, "CCSD(T)": 2.82}, {"member": "e⁻ + GeMe3(OtBu) → GeMe2(OtBu) + CH3⁻ (X = Me)", "ωB97M-V": 3.33, "PBE0-D3(BJ)": 3.34, "r²SCAN-D4": 3.2, "B2GP-PLYP-D3(BJ)": 3.38}, {"member": "e⁻ + GeCl3(OtBu) → GeCl2(OtBu) + Cl⁻ (X = Cl)", "ωB97M-V": 0.28, "PBE0-D3(BJ)": 0.27, "r²SCAN-D4": 0.18, "B2GP-PLYP-D3(BJ)": 0.34}], "agreement": {"margin": 0.05, "all methods": {"on_each_member's_sign": {"agree": 3, "disagree": 0}, "on_each_pair's_order": {"agree": 3, "disagree": 0}}, "PBE0-D3(BJ) against ωB97M-V": {"on_each_member's_sign": {"agree": 3, "disagree": 0}, "on_each_pair's_order": {"agree": 3, "disagree": 0}, "mean_difference": 0.02, "mean_absolute_difference_as_percent_of_the_mean_size": 1.3, "mean_absolute_difference_in_changes_between_members_as_percent_of_their_mean_size": 2.3}, "r²SCAN-D4 against ωB97M-V": {"on_each_member's_sign": {"agree": 3, "disagree": 0}, "on_each_pair's_order": {"agree": 3, "disagree": 0}, "mean_difference": -0.0867, "mean_absolute_difference_as_percent_of_the_mean_size": 4.1, "mean_absolute_difference_in_changes_between_members_as_percent_of_their_mean_size": 3.3}, "B2GP-PLYP-D3(BJ) against ωB97M-V": {"on_each_member's_sign": {"agree": 3, "disagree": 0}, "on_each_pair's_order": {"agree": 3, "disagree": 0}, "mean_difference": 0.11, "mean_absolute_difference_as_percent_of_the_mean_size": 5.2, "mean_absolute_difference_in_changes_between_members_as_percent_of_their_mean_size": 5.6}}}, {"quantity": "the threshold at 0 K of dissociative ionisation, in eV", "methods_and_checks": ["A threshold is the least energy that an electron has to bring for the parts at rest, with no barrier or resonance calculated, and a negative one means that the step gives out energy. Single points in PySCF, in a triple-zeta basis with diffuse functions (quadruple zeta for CCSD(T)), on ωB97X-D3(BJ) structures, with a shared spin–orbit shift and, unless the value is vertical, zero-point energy. A member may never have been made. Each ion has the lowest form that any start reached. Other isomers weren't searched for, and may lie lower. The check that follows covers only the members that are marked as within it. On 16 measured thresholds of dissociative ionisation (of halomethanes, three hydrides and three carbonyls), ωB97M-V is off by a mean of 0.25 eV (2.1%), which passes the limit of 3% that was set beforehand, as do its trends."], "members": [{"member": "e⁻ + GeH3(OtBu) → GeH2(OtBu)⁺ + H + 2 e⁻ (X = H)", "ωB97M-V": 10.4, "PBE0-D3(BJ)": 10.34, "r²SCAN-D4": 10.4, "B2GP-PLYP-D3(BJ)": 10.31, "CCSD(T)": 10.47}, {"member": "e⁻ + GeMe3(OtBu) → GeMe2(OtBu)⁺ + CH3 + 2 e⁻ (X = Me)", "ωB97M-V": 9.47, "PBE0-D3(BJ)": 9.38, "r²SCAN-D4": 9.26, "B2GP-PLYP-D3(BJ)": 9.38}, {"member": "e⁻ + GeCl3(OtBu) → GeCl2(OtBu)⁺ + Cl + 2 e⁻ (X = Cl)", "note": "In ωB97M-V the form found of GeCl2(OtBu)⁺ lies 0.18 eV above GeCl2 and OtBu⁺ (rearranged), so it's at best metastable, and a loose complex of those would be lower.", "ωB97M-V": 11.57, "PBE0-D3(BJ)": 11.51, "r²SCAN-D4": 11.52, "B2GP-PLYP-D3(BJ)": 11.48}], "agreement": {"margin": 0.05, "all methods": {"on_each_member's_sign": {"agree": 3, "disagree": 0}, "on_each_pair's_order": {"agree": 3, "disagree": 0}}, "PBE0-D3(BJ) against ωB97M-V": {"on_each_member's_sign": {"agree": 3, "disagree": 0}, "on_each_pair's_order": {"agree": 3, "disagree": 0}, "mean_difference": -0.07, "mean_absolute_difference_as_percent_of_the_mean_size": 0.7, "mean_absolute_difference_in_changes_between_members_as_percent_of_their_mean_size": 1.4}, "r²SCAN-D4 against ωB97M-V": {"on_each_member's_sign": {"agree": 3, "disagree": 0}, "on_each_pair's_order": {"agree": 3, "disagree": 0}, "mean_difference": -0.0867, "mean_absolute_difference_as_percent_of_the_mean_size": 0.8, "mean_absolute_difference_in_changes_between_members_as_percent_of_their_mean_size": 10.0}, "B2GP-PLYP-D3(BJ) against ωB97M-V": {"on_each_member's_sign": {"agree": 3, "disagree": 0}, "on_each_pair's_order": {"agree": 3, "disagree": 0}, "mean_difference": -0.09, "mean_absolute_difference_as_percent_of_the_mean_size": 0.9, "mean_absolute_difference_in_changes_between_members_as_percent_of_their_mean_size": 0.0}}}, {"quantity": "the threshold at 0 K of dissociative attachment, with the electron on what remains, in eV", "methods_and_checks": ["A threshold is the least energy that an electron has to bring for the parts at rest, with no barrier or resonance calculated, and a negative one means that the step gives out energy. Single points in PySCF, in a triple-zeta basis with diffuse functions (quadruple zeta for CCSD(T)), on ωB97X-D3(BJ) structures, with a shared spin–orbit shift and, unless the value is vertical, zero-point energy. A member may never have been made. Each ion has the lowest form that any start reached. Other isomers weren't searched for, and may lie lower. Thresholds of attachment aren't checked against measurements."], "members": [{"member": "e⁻ + GeH3(OtBu) → GeH2(OtBu)⁻ + H (X = H)", "ωB97M-V": 1.64, "PBE0-D3(BJ)": 1.63, "r²SCAN-D4": 1.64, "B2GP-PLYP-D3(BJ)": 1.73, "CCSD(T)": 1.73}, {"member": "e⁻ + GeMe3(OtBu) → GeMe2(OtBu)⁻ + CH3 (X = Me)", "ωB97M-V": 1.78, "PBE0-D3(BJ)": 1.8, "r²SCAN-D4": 1.58, "B2GP-PLYP-D3(BJ)": 1.81}, {"member": "e⁻ + GeCl3(OtBu) → GeCl2(OtBu)⁻ + Cl (X = Cl)", "ωB97M-V": 0.38, "PBE0-D3(BJ)": 0.48, "r²SCAN-D4": 0.49, "B2GP-PLYP-D3(BJ)": 0.47}], "agreement": {"margin": 0.05, "all methods": {"on_each_member's_sign": {"agree": 3, "disagree": 0}, "on_each_pair's_order": {"agree": 2, "disagree": 1}}, "PBE0-D3(BJ) against ωB97M-V": {"on_each_member's_sign": {"agree": 3, "disagree": 0}, "on_each_pair's_order": {"agree": 3, "disagree": 0}, "mean_difference": 0.0367, "mean_absolute_difference_as_percent_of_the_mean_size": 3.4, "mean_absolute_difference_in_changes_between_members_as_percent_of_their_mean_size": 7.9}, "r²SCAN-D4 against ωB97M-V": {"on_each_member's_sign": {"agree": 3, "disagree": 0}, "on_each_pair's_order": {"agree": 2, "disagree": 1}, "mean_difference": -0.03, "mean_absolute_difference_as_percent_of_the_mean_size": 8.2, "mean_absolute_difference_in_changes_between_members_as_percent_of_their_mean_size": 22.1}, "B2GP-PLYP-D3(BJ) against ωB97M-V": {"on_each_member's_sign": {"agree": 3, "disagree": 0}, "on_each_pair's_order": {"agree": 3, "disagree": 0}, "mean_difference": 0.07, "mean_absolute_difference_as_percent_of_the_mean_size": 5.5, "mean_absolute_difference_in_changes_between_members_as_percent_of_their_mean_size": 4.3}}}]}